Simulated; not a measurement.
{"formula": "YPd2Al2", "space_group": "P4/nmm", "property": "optical response and colour of a metal", "method": {"name": "r²SCAN", "program": "dft", "known_error": "In our tests on 21 metals, its reflectance near 633 nm missed the measured one by 4 percentage points in the median, but by 19 to 28 in copper, TiN and AuAl₂, and in an earlier test by 38 in VN."}, "notes": ["The spectrum is that of independent particles, without local fields or spin–orbit coupling. The free electrons' damping isn't calculated, but taken as 0.1 eV. The transitions between bands are smeared by 0.1 eV, and their lifetimes, which would smooth peaks and dips, are left out.", "A reflectance is a flat surface's at normal incidence, and the colour is that of its mirror reflection in daylight. They and ε are means over polarisations. The film is free-standing and has that mean ε, and the sunlight is AM1.5G. The sphere is far smaller than the wavelength, and a value for a range is a mean over photon energy. The dip is the lowest clear local minimum from 390 to 750 nm, and its place is only rough.", "The lowest plasmon is taken as the first energy at which ε₁ rises through zero with an ε₂ under 2, or under 5 if that zero is sharp. The strongest peak of energy loss can lie far higher. Over 8 eV ε₁ often grazes zero, so the plasmon can be many eV wide, and another zero could have counted. Its energy hasn't been tested against measurement."], "structure": {"origin_choice": 2, "cell": {"a": 4.256, "c": 10.146}, "sites": [["Y", "2c", 0.25, 0.25, 0.2488], ["Pd", "2a", 0.75, 0.25, 0], ["Pd", "2c", 0.25, 0.25, 0.6329], ["Al", "2b", 0.75, 0.25, 0.5], ["Al", "2c", 0.25, 0.25, 0.873]], "relaxed_in": "r²SCAN", "starting_structure": "a calculated one from the Alexandria database"}, "values": {"unscreened_plasma_energy_of_free_electrons_eV": 5.22, "least_unscreened_plasma_energy_over_polarisations_eV": 4.18, "polarisation_of_plasmon_and_onset": "across c", "lowest_plasmon_eV": 13.89, "interband_onset_eV": null, "reflectance_percent": {"450 nm": 45, "550 nm": 60, "633 nm": 73, "650 nm": 74}, "permittivity_at_633_nm": {"ε1": -11, "ε2": 8.2}, "dip_in_reflectance": {"wavelength_nm": 390, "reflectance_percent": 25}, "interband_ε2": {"0.5 eV": 98, "0.75 eV": 38, "1 eV": 23, "1.25 eV": 16, "1.5 eV": 15, "2 eV": 7.4, "3 eV": 4.2, "5 eV": 6.9}, "plasmonic_quality_−ε1/ε2_at_633_nm": 1.3, "colour_CIELAB": {"L*": 83, "a*": 3, "b*": 17, "C*": 17}, "sunlight_absorbed_by_an_opaque_piece_percent": 30, "daylight_through_a_10_nm_film_percent": 47, "width_of_hyperbolic_range_eV": 0.0, "absorption_of_a_small_sphere_in_water_um2_per_um3": {"400 to 700 nm": 36, "700 to 1350 nm": 4.4}, "mean_interband_ε2_from_800_to_2500_nm": 31}, "ground_state": {"method": "r²SCAN", "program": "dft", "energy_above_hull_meV_per_atom": 33, "magnetic_order": "none"}, "notes_on_the_results": {"notes": ["The free electrons' plasma energy is 5.22 eV (5.7 across c and 4.2 along c). The plasmon is given for light polarised across c, where the crystal conducts best. That polarisation's ε₁ first rises through zero at 3.06 eV, but with an ε₂ of 5.2 that is too damped to count as a plasmon. The lowest zero that is sharp, or has little loss, is the plasmon at 13.89 eV. By axis, the lowest plasmons are: none under 8 eV (a zero at 3.06 eV is too damped) across c and 2.97 eV along c.", "Up to 8 eV, the mean ε₂ of the transitions between bands has a local peak of 8.5 at 3.9 eV. For light polarised across c, the ε₂ of the transitions between bands is already over 1 at 0.3 eV, the lowest energy that is looked at, so no onset is given. A clear window, in which it stays under 1 just above the plasmon, is looked for only where the plasmon lies under 5 eV.", "At 633 nm, depending on the polarisation, it reflects 71% across c and 78% along c, a contrast of 7 points.", "Between 0.5 and 5 eV, a small sphere of it in water absorbs with its most prominent peak at 2.84 eV, where its cross-section for each volume is 58 μm² per μm³ and ε is −1.8 + 3.2i for the polarisation that absorbs most. The sphere's plasmon needs ε₁ near −3.5 and a small ε₂.", "From 4.52 eV to 4.83 eV, ε₁ is negative for one polarisation and positive for another, and that is the widest of several such stretches. But to count as hyperbolic it has to be larger in size than ε₂ in both, and no such range is 0.05 eV wide. Within that stretch it comes nearest at 4.62 eV, where ε is 0.45 + 6.9i across c and −0.60 + 8.8i along c."]}, "run_times": {"this_property": ["r²SCAN single point with independent-particle optics (10 atoms, 294 k-points, 147-point k-mesh for the optics, 142 bands, k·p interpolation between the k-points): 77 s on 4 vCPUs (AMD EPYC)."]}}